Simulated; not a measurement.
{"property": "capture of carriers at a defect's level", "host": "α-Al₂O₃", "formula": "Al2O3", "space_group": "R-3c", "defect": "Ge on a site of Al next to Zn on a site of Al", "symbol": "Ge_Al–Zn_Al", "level": "(+1/0)", "series": ["Capture at the levels of Ge_Al–Zn_Al in α-Al₂O₃", "Capture at the (+1/0) level of Ge_Al in α-Al₂O₃, alone and with a neighbouring defect", "Capture at the (+1/0) level of Zn_Al in α-Al₂O₃, alone and with a neighbouring defect"], "method": "Every value is calculated by DFT, and not measured, in our plane-wave PAW DFT code. Each is under its method's name: the screened hybrid HSE06; DD-r²SCAN, which is r²SCAN with a share of 1/ε∞ = 0.322 of unscreened exact exchange; the middle-range hybrid HISS; or plain r²SCAN, whose gap is too narrow. The cell has 190 sites, on r²SCAN's lattice, with one mean-value k-point and smooth cutoffs centred on 510 eV (HSE06 and HISS) and 540 eV (DD-r²SCAN and r²SCAN). Each charge's start came from a search of many sites, shapes and spins in r²SCAN and HSE06, on an earlier build. HSE06 relaxed those starts. To find two states that a downhill path joins, one charge's structure is then given the other charge and relaxed. Each method relaxed both states at those spins, and followed each along the line through the minima, with closed shells kept unpolarised. Lower electronic states were searched for at both minima's structures, and not at the other points. The points take a looser SCF tolerance than the default, which moved a test's energy by under 0.2 meV. Where the carrier leaves its orbital on the defect, the difference of the two curves is extended as a straight line. Levels have Kumagai and Oba's correction (Phys. Rev. B 89, 195205), and count from that method's own band edges. The ions beyond the cell are added, as a second vibration that a point charge displaces, to the relaxation energies, Huang–Rhys factors, light, barriers and cross-sections. Cross-sections follow Alkauskas, Yan and Van de Walle (Phys. Rev. B 90, 075202), on each method's anharmonic curves. All take HSE06's electron–phonon coupling with the bands within 26 meV of the edge, uncorrected for the cell's charge, and a point charge's Sommerfeld factor at HSE06's harmonic mean mass. That analysis is by our own code. There is no spin–orbit coupling, dispersion term, vibrational entropy or narrowing of the gap by vibrations.", "lab_check": {"result": "This kind missed most of the marks that were set before it was compared with measurements. Only its levels passed. The figures are HSE06's, mostly for Si, Ge and GaN, and no gate oxide or silicon nitride was checked.", "levels": "Passed in HSE06 and DD-r²SCAN, and missed in the other two. 55 of 57 were found, and missed by 0.13 eV on average (10% of the gap), and by up to 0.67. DD-r²SCAN's missed by 0.13, HISS's by 0.18 and r²SCAN's by 0.28. Differences within a host missed by 0.14 eV, which is 90% of their mean size, though those over 0.2 eV had the right sign in 93% of pairs. The only three in oxides (Ga₂O₃ and ZnO) were all about 0.4 eV too shallow (34 to 71% of their depth). HSE06's gaps of GaN and AlN are 8% too narrow, and the other hybrids' 5 to 16% too wide. Oxides' gaps may be further off.", "relaxation_energies": "Missed. 20 were too large by 0.17 eV on average (53% of the measured mean), as an offset and not a factor, and the other hybrids' were larger still. In GaN about 0.07 eV of that comes from how the measured ones are defined. Changes within a host were good to 28%, and those over 0.1 eV had the right sign in 96% of pairs. Ten phonon energies were 37% too low, largely as they leave out the ions beyond the cell.", "light": "Missed. All 16 energies were too low, by 0.45 eV on average (17%; DD-r²SCAN's missed by 12% and HISS's by 11%) and by up to 1.3 in ZnO, though changes over 0.2 eV within a host all had the right sign. Ten widths in GaN were within 11% on average, but their order was unreliable.", "cross_sections": "Missed badly. 30 of 44 got a value. The 16 that release under three times their relaxation energy were off by a median factor of 10, and by up to 10⁵. The other 14 were off by a median factor of about 6,000, and by up to 10¹⁰ or more, nearly all too low, as were all 7 at attractive centres.", "barriers": "Missed. The cross-sections' own had a value for only 11, which missed by 0.02 eV on average, or as much as their size. Of the 16 classical barriers on the curves, 8 were under 0.1 eV, and the rest were 0.12 to 2.3 eV. So a high barrier or a small cross-section here doesn't show that the real capture is slow."}, "known_error": "A random sample, of 69 levels of 25 defects, was repeated in HSE06 in a cell about twice as large, at one k-point. In gaps over 2 eV the levels moved by 0.3% of the gap on average, the relaxation energies by 1.5% of their mean and the barriers by 5% of theirs. In narrower gaps those were 1.3%, 7% and 27%, the last mostly in a few cases. Cross-sections typically moved under twofold, but at worst by over 10⁵ (in Ge). By the later, fuller set of those repeats, about one in nine distances between the minima, and one in seven Huang–Rhys factors, moved by 10% or more. Searching 26 crossings in all coordinates changed their barriers by about 20% of their mean, and lowered 5 by over 0.1 eV. In a small cell, VASP's HSE06 repeated 172 sums of the two relaxation energies to 0.3% of their mean in the wider gaps, and to 0.5% in the narrower. In one more it ended in another electronic state, and was 55% higher. A barrier that rests on an extended curve is rough. Searching 61 defects again, with three times the random moves, found a lower state at 7 of their 183 stable charges (4%).", "definitions": "Q is the mass-weighted distance along the straight line from the higher charge's minimum (x = 0) to the lower's (x = 1). A charge's relaxation energy is its energy at the other's structure above its own minimum. Its phonon energy is from the cell's curvature along Q about that minimum, and its Huang–Rhys factor counts the phonons in its relaxation. A barrier on the curves is the least classical energy at which the two states meet, with the carrier at its band's edge. Tunnelling or a crossing off the line can make a real activation energy far lower, and a repulsive centre's field adds to it. Marcus's is (released − λ)²/4λ, for the mean relaxation energy λ, where the two are within twofold. A capture is inverted if it releases more than the final charge's relaxation energy. Light's energies are vertical ones, between the level and that band's edge. They're given where they lie in the gap and both charges keep the carrier on the defect, and don't show that it glows. A width is at half height, for a Gaussian. It takes one vibration along the line for all those in the cell, and so is narrower than they would give wherever soft and stiff ones both take part. A cross-section is for direct capture by many phonons alone, into one final structure, and is the coefficient over √(3kT/m), with the density-of-states mass. It leaves out capture through excited or hydrogen-like states, other vibrations, Auger capture and light, so a real one can be far larger. The carrier is taken to be in its band, though many oxides trap holes by themselves. A host's atom between the sites, with an empty site beside it, has sometimes just swung aside by about 1 Å, with its bonds whole. A small v is a vacancy.", "notes_with_values_in_HSE06_unless_they_name_another_method": ["Some of these results are doubtful; see the notes after them."], "band_gap_eV": {"HSE06": 8.11, "DD-r²SCAN": 10.15, "HISS": 9.45, "r²SCAN": 7.15}, "level_above_valence_band_eV": {"HSE06": 0.42, "DD-r²SCAN": 1.25, "HISS": 0.72, "r²SCAN": 0.19}, "distance_between_the_minima_u½Å": {"HSE06": 1.5, "DD-r²SCAN": 1.85, "HISS": 1.85, "r²SCAN": 1.34}, "longest_move_of_an_atom_Å": {"HSE06": 0.14, "DD-r²SCAN": 0.16, "HISS": 0.16, "r²SCAN": 0.13}, "part_of_each_relaxation_energy_from_ions_beyond_the_cell_eV": 0.39, "states": [{"charge": 1, "net_spin_μB": 1, "structure_in_HSE06": "One Zn lies on a 6-fold site of Al, with 6 O at 1.92 to 2.17 Å. One Ge lies on a 6-fold site of Al, with 6 O at 1.85 to 1.95 Å. Those two atoms are 2.75 Å apart.", "relaxation_is_a_rough_one_from_an_extended_curve_in": "HSE06 and r²SCAN", "relaxation_energy_eV": {"HSE06": 0.76, "DD-r²SCAN": 1.05, "HISS": 1.0, "r²SCAN": 0.64}, "phonon_energy_meV": {"HSE06": 39, "DD-r²SCAN": 45, "HISS": 43, "r²SCAN": 34}, "Huang_Rhys_factor": {"HSE06": 13.0, "DD-r²SCAN": 18.0, "HISS": 18.0, "r²SCAN": 11.0}}, {"charge": 0, "net_spin_μB": 0, "structure_in_HSE06": "One Zn lies on a 6-fold site of Al, with 6 O at 1.91 to 2.26 Å. One Ge lies on a 6-fold site of Al, with 6 O at 1.89 to 1.90 Å. Those two atoms are 2.83 Å apart.", "relaxation_energy_eV": {"HSE06": 0.9, "DD-r²SCAN": 1.45, "HISS": 1.4, "r²SCAN": 0.74}, "phonon_energy_meV": {"HSE06": 43, "DD-r²SCAN": 52, "HISS": 51, "r²SCAN": 40}, "Huang_Rhys_factor": {"HSE06": 15.0, "DD-r²SCAN": 24.0, "HISS": 23.0, "r²SCAN": 12.0}}], "electron_capture": {"reaction": "Ge_Al–Zn_Al(+1) + e⁻ → Ge_Al–Zn_Al(0)", "centre": "attractive", "energy_released_eV": {"HSE06": 7.69, "DD-r²SCAN": 8.9, "HISS": 8.72, "r²SCAN": 6.96}, "barrier_on_the_curves_eV": {"HSE06": "over 2.5", "DD-r²SCAN": "over 2.5", "HISS": "over 2.5", "r²SCAN": "over 2.5"}, "Marcus's_barrier_eV": {"HSE06": "over 2.5", "DD-r²SCAN": "over 2.5", "HISS": "over 2.5", "r²SCAN": "over 2.5"}, "emitted_light_eV": {"HSE06": 6.79, "DD-r²SCAN": 7.45, "HISS": 7.32, "r²SCAN": 6.22}, "its_width_at_0_K_eV": {"HSE06": 0.61, "DD-r²SCAN": 0.75, "HISS": 0.74, "r²SCAN": 0.57}, "absorbed_light_that_frees_the_carrier_eV": {"DD-r²SCAN": 9.95}, "doubts_on_the_cross_section": "In HSE06 the capture releases over three times its relaxation energy, where one vibration gives far too little, and other routes usually take over. An attractive centre often captures much faster through its hydrogen-like states.", "direct_multiphonon_cross_section_at_300_K_cm²": {"HSE06": "under 1e-24", "DD-r²SCAN": "under 1e-24", "HISS": "under 1e-24", "r²SCAN": "under 1e-24"}, "in_HSE06": {"coupling_eV_per_u½Å": 0.023, "coupling_taken_at": "Ge_Al–Zn_Al(+1)", "Sommerfeld_factor_at_300_K": 10.0}}, "hole_capture": {"reaction": "Ge_Al–Zn_Al(0) + h⁺ → Ge_Al–Zn_Al(+1)", "centre": "neutral", "energy_released_eV": {"HSE06": 0.42, "DD-r²SCAN": 1.25, "HISS": 0.72, "r²SCAN": 0.19}, "barrier_rests_on_an_extended_curve_in": "HSE06, DD-r²SCAN and r²SCAN", "barrier_on_the_curves_eV": {"HSE06": 0.04, "DD-r²SCAN": 0.02, "HISS": 0.03, "r²SCAN": 0.08}, "Marcus's_barrier_eV": {"HSE06": 0.05, "DD-r²SCAN": 0.0, "HISS": 0.05, "r²SCAN": 0.09}, "emitted_light_eV": {"DD-r²SCAN": 0.2}, "absorbed_light_that_frees_the_carrier_eV": {"HSE06": 1.32, "DD-r²SCAN": 2.7, "HISS": 2.12, "r²SCAN": 0.93}, "doubts_on_the_cross_section": "The coupling along the line is very weak, as it is where symmetry forbids it, so other vibrations, or a band just past the edge, may carry the capture.", "direct_multiphonon_cross_section_at_300_K_cm²": {"HSE06": 2.2e-17, "DD-r²SCAN": 7.7e-17, "HISS": 5.6e-17, "r²SCAN": 5.1e-18}, "its_range_among_the_hybrids_in_decades": 0.5, "in_HSE06": {"coupling_eV_per_u½Å": 0.0031, "coupling_taken_at": "Ge_Al–Zn_Al(+1)", "Sommerfeld_factor_at_300_K": 1.0, "coefficient_at_300_K_cm³_per_s": 1.8e-10, "cross_section_cm²": {"150 K": 3.2e-17, "450 K": 1.8e-17}, "its_activation_energy_near_300_K_eV": -0.01}}, "agreement_between_methods": {"the_level_lies": {"in the gap's lower half": "HSE06, DD-r²SCAN, HISS and r²SCAN"}, "the_lower_barrier_on_the_curves_is": {"the hole's": "HSE06, DD-r²SCAN, HISS and r²SCAN"}, "the_electron's_capture_is": {"inverted": "HSE06, DD-r²SCAN, HISS and r²SCAN"}, "the_hole's_capture_is": {"not inverted": "HSE06, HISS and r²SCAN", "inverted": "DD-r²SCAN"}, "range_of_λ_among_the_hybrids_as_percent_of_its_mean": 39}, "atoms_in_HSE06": {"orbital_that_takes_the_carrier": "By Löwdin's projections at x = 0.5 and one k-point, which can make like atoms differ, it has 28% on O8 (mostly p), 12% on O9 (mostly p), 10% on Zn1 (mostly d), 7% on O10 (mostly p), 7% on O4 (mostly p) and 6% on O5 (mostly p), and 6% on the half of the atoms that is furthest from the defect.", "bonds_and_near_distances_that_change_most_Å_from_+1_to_0": ["O9–Zn1 2.101 → 2.261", "O7–Zn1 2.151 → 2.261", "O6–Zn1 2.168 → 2.261", "O8–Al1 1.986 → 1.917", "O8–Al3 1.957 → 1.889", "Al2–O8 1.876 → 1.817"], "columns": "atom | place at x = 0, in Å from the defect's middle | move to x = 1, in Å | moments at x = 0 and 1, in μB | Bader charges likewise", "nearest_atoms": ["Zn1 | -0.02 0.00 1.38 | 0.03 0.00 0.14 | 0.13 0.00 | 1.46 1.38", "Ge1 | 0.02 0.00 -1.38 | -0.01 0.00 0.06 | 0.00 0.00 | 2.60 2.60", "O1 | 1.65 0.10 -2.26 | -0.01 0.00 0.00 | 0.00 0.00 | -1.58 -1.59", "O2 | -0.73 -1.47 -2.25 | 0.00 0.00 -0.01 | 0.00 0.00 | -1.58 -1.59", "O3 | -0.90 1.36 -2.24 | 0.00 0.00 -0.01 | 0.00 0.00 | -1.58 -1.59", "O4 | -0.98 -1.49 2.11 | -0.03 -0.02 0.00 | 0.06 0.00 | -1.58 -1.63", "O5 | -0.77 1.61 2.11 | -0.03 0.02 0.00 | 0.05 0.00 | -1.59 -1.63", "O6 | 0.76 -1.30 -0.17 | 0.00 -0.01 0.00 | 0.02 0.00 | -1.54 -1.56", "O7 | 0.76 1.30 -0.16 | 0.00 0.01 -0.01 | 0.04 0.00 | -1.52 -1.56", "O8 | 1.77 -0.11 2.10 | 0.04 -0.02 0.01 | 0.35 0.00 | -1.34 -1.63", "O9 | -1.48 -0.01 -0.14 | -0.03 0.01 -0.03 | 0.11 0.00 | -1.48 -1.56", "Al1 | 2.40 -1.40 0.72 | -0.01 0.04 0.04 | 0.00 0.00 | 2.59 2.59", "Al2 | 2.41 1.43 2.96 | 0.00 -0.04 -0.03 | 0.01 0.00 | 2.59 2.59", "Al3 | 2.40 -1.39 3.44 | 0.02 0.03 -0.04 | 0.00 0.00 | 2.59 2.59", "O10 | 3.83 -1.36 2.07 | 0.05 -0.04 0.00 | 0.07 0.00 | -1.66 -1.72"]}, "curves_in_HSE06": {"columns": "x | Q in u½Å | the cell's energy in eV above its own minimum, of Ge_Al–Zn_Al(+1) | of Ge_Al–Zn_Al(0). Brackets mark a point that the curve leaves out, as one charge's electrons are changing their state there or before it, and a dash one that wasn't obtained.", "points": ["-2.25 | -3.37 | 2.623 | 5.658", "-1.70 | -2.54 | 1.419 | 3.813", "-1.15 | -1.72 | 0.619 | 2.381", "-0.59 | -0.89 | 0.157 | 1.293", "0.00 | 0.00 | 0.000 | 0.504", "0.25 | 0.37 | 0.025 | 0.282", "0.50 | 0.75 | 0.097 | 0.125", "0.75 | 1.12 | 0.208 | 0.031", "1.00 | 1.50 | (0.341) | 0.000", "1.53 | 2.29 | (0.636) | 0.139", "2.10 | 3.14 | – | 0.602", "2.67 | 4.00 | – | 1.404", "3.27 | 4.90 | – | 2.605"]}, "host_crystal": {"primitive_cell_Å": ["-4.7596 0.0000 0.0000", "2.3798 -4.1219 0.0000", "-2.3798 1.3740 4.3321"], "supercell_matrix": [[-2, -3, -1], [0, 2, -1], [3, 0, -1]], "nearest_image_Å": 12.7, "means_over_directions_in_r²SCAN": {"optical_permittivity": 3.1, "static_permittivity": 10.1, "mean_longitudinal_optical_phonon_meV": 108}, "masses_of_one_band_and_valley_in_HSE06": {"electron": {"density_of_states": 0.38, "harmonic_mean": 0.38}, "hole": {"density_of_states": 2.1, "harmonic_mean": 0.9}}}, "notes_on_the_results": {"notes_with_values_in_HSE06_unless_they_name_another_method": ["This Ge_Al–Zn_Al(+1) lies 0.02 eV above the lowest that was found at that charge. The level between the two charges' lowest states is at 0.45 eV from the valence band's edge."]}, "run_times": ["HSE06 relaxation and search for lower electronic states in our DFT code, 3 runs (190 atoms): 19 to 47 s each on one H100.", "HSE06 in our DFT code: both charges' relaxations, the points of both curves, and the searches for lower electronic states (190 atoms): 204 s on one H100.", "HSE06 relaxation of the perfect supercell, and band edges in the primitive cell, in our DFT code (190 atoms): 22 s on one H200.", "HSE06 electron–phonon couplings with the band edges in our DFT code (190 atoms): 117 s on one H100.", "DD-r²SCAN in our DFT code: both charges' relaxations, the points of both curves, and the searches for lower electronic states (190 atoms): 262 s on one H100.", "DD-r²SCAN relaxation of the perfect supercell, and band edges in the primitive cell, in our DFT code (190 atoms): 14 s on one H200.", "HISS in our DFT code: both charges' relaxations, the points of both curves, and the searches for lower electronic states (190 atoms): 239 s on one H100.", "HISS relaxation of the perfect supercell, and band edges in the primitive cell, in our DFT code (190 atoms): 28 s on one H200.", "r²SCAN in our DFT code: both charges' relaxations, the points of both curves, and the searches for lower electronic states (190 atoms): 556 s on 32 vCPUs (Intel Xeon 6975P-C).", "r²SCAN relaxation of the perfect supercell, and band edges in the primitive cell, in our DFT code (190 atoms): 12 s on 32 vCPUs (AMD EPYC)."]}